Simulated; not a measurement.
{"formula": "La3YbO4Se3", "space_group": "Amm2", "property": "effective masses", "method": {"name": "r²SCAN without spin–orbit coupling or phonons, as the bare bands' conductivity masses, averaged over each edge's carriers at 300 K", "program": "The DFT code and BoltzTraP2 26.3.1"}, "notes": ["A carrier's mass is the harmonic mean over directions.", "The distance to the next band is the least at one k-point, among the states within 0.1 eV of the edge.", "Spin–orbit coupling on its heavy atoms can change the masses markedly.", "The moments are held in their order, which a real crystal may have lost at 300 K. Another order, even of nearly the same energy, can halve or double a heavy mass.", "Values are capped at 50 mₑ. A heavier mass is only rough, and the interpolation's noise can make it far too light.", "The remaining notes are on the crystal's structure and ground state.", "r²SCAN binds trivalent Yb too weakly, by about 0.6 eV for each Yb atom beyond its usual error, and divalent YbCl₂ by 0.4, in our tests against measurement. It also puts Yb's filled 4f levels too high, which narrows the gap of a compound of divalent Yb or closes it.", "Beside the open 4f shell of trivalent Ce, Eu or Yb, the gap in r²SCAN usually opens at the 4f levels, and was 4 to 8 times too narrow in our tests on five oxides.", "r²SCAN can choose the wrong magnetic order, or give one to a crystal that really has none."], "caution": "Some of these results are doubtful; see the notes after them.", "values": {"electron_mass_mₑ": 15, "electron_masses_by_direction_mₑ": {"along b": 5.8, "along a": "over 50", "along c": "over 50"}, "electron_density_of_states_mass_mₑ": 16, "effective_density_of_conduction_states_at_300_K_per_cm3": 1.5e+21, "distance_to_the_next_conduction_band_of_its_spin_eV": 1.85, "hole_mass_mₑ": 1.2, "hole_masses_by_direction_mₑ": {"along a": 0.54, "along b": 1.8, "along c": 16}, "hole_density_of_states_mass_mₑ": 5.5, "effective_density_of_valence_states_at_300_K_per_cm3": 3.2e+20, "distance_to_the_next_valence_band_of_its_spin_eV": 0.0}, "structure": {"cell": {"a": 8.438, "b": 4.022, "c": 13.146}, "sites": [["La", "2a", 0, 0, 0], ["La", "4c", 0.242, 0, 0.3143], ["Yb", "2b", 0.5, 0, 0.9744], ["O", "2a", 0, 0, 0.4116], ["O", "2b", 0.5, 0, 0.3877], ["O", "4c", 0.2527, 0, 0.9101], ["Se", "2a", 0, 0, 0.6888], ["Se", "4c", 0.355, 0, 0.6306]], "relaxed_in": "r²SCAN", "starting_structure": "a calculated one from the Open Quantum Materials Database"}, "ground_state": {"method": "r²SCAN", "program": "dft", "energy_above_hull_meV_per_atom": 17, "magnetic_order": "antiferromagnetic"}, "notes_on_the_results": {"notes": ["Electrons: 5.79 mₑ along b, 56 along a and 65 along c, with a harmonic mean of 14.6. Their density-of-states mass, with all bands and valleys, is 15.6 mₑ. At the edge's own wavevector, the next band of its spin lies 2.10 eV higher. Among the states within 0.1 eV of the edge, that vertical distance falls to about 1.85 eV.", "The gap of these bands, 0.16 eV, is well under HSE06's, 1.76, so their edges may be other states than the real ones, or have other shapes.", "The magnetic cell is twice as large as the crystal's primitive cell. That folds the bands, so the next band can be the same one, brought from another wavevector."], "on_the_method": {"known_error": "We have no test on magnets or on bands as narrow as its electrons', whose masses depend strongly on the functional, and whose real carriers often hop as small polarons."}}, "run_times": {"this_property": ["r²SCAN single point with band energies, 7 runs (22 atoms, 192 k-points, spin-polarised): from 1.8 min (bands at 40 k-points) to 9.6 min (bands at 276 k-points) on 16 vCPUs, summing to 37 min.", "BoltzTraP2, band interpolation and Boltzmann transport (22 atoms, 10 bands, 791 irreducible k-points): 16 s on 4 vCPUs (AMD EPYC).", "Together these used 9.8 vCPU-hours."]}}